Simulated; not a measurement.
{"formula": "LaOF", "space_group": "P4/nmm", "property": "point defect", "of": {"defect": "Sm on La's site"}, "method": {"name": "r²SCAN supercell at one k-point, searched from several starting structures in PBEsol, corrected for its size, and set against HSE06's band edges, with the 4f electrons of Sm held in the core, as many as Sm³⁺ has", "program": "VASP 6.6.1, with our DFT code for the band edges and the permittivity, and pydefect 0.10.1 for the correction", "known_error": "This sort of defect wasn't checked systematically, but donors' levels deeper than 0.1 eV were 0.4 eV from measured ones on average, and anion vacancies' 0.6 eV; any level at which the 4f shell of Sm gains or loses an electron is missing, and so is any charge that needs one; formation energies were 0.5 eV off for Schottky and Frenkel pairs, nearly all in halides, and a like calculation of neutral oxygen vacancies was 0.8 eV off."}, "notes": ["Charges from +2 to −2 were calculated, in a supercell of 48 atoms whose images lie 10.0 Å apart. There, at one mean-value k-point, away from Γ, VASP relaxed 13 defect structures with PBEsol, and then, with r²SCAN, the best at each charge that the defect held. A relaxation stops, often at its first step in the second functional, once it is predicted to gain under 4 meV more in the first or 8 meV in the second, and that gain is counted. One that runs out of steps may have up to 50 meV left. The size correction (after Kumagai and Oba) uses a static permittivity of 11.1 to 15.7 by axis.", "An electron that might trap itself beside it wasn't sought. Only the nearest neighbours are listed, so longer bonds may be left out. HSE06 often makes so wide a gap too narrow, by a few tenths of an eV or, in the widest, by over 2 eV, so levels may lie further from one edge or both than is given, and one just inside the true gap may be missed. The edges' error also passes into the formation energies of charged states, and of those with a shallow or localised carrier.", "The remaining notes are on the crystal's structure and ground state.", "The gap in r²SCAN is typically 20 to 30% too narrow, by our tests."], "caution": "Some of these results are doubtful; see the notes after them.", "values": {"host_band_gap_eV": 6.36, "stable_charges": [0, -1], "transition_levels": [{"charges": "0/-1", "above_valence_band_eV": 5.54, "below_conduction_band_eV": 0.83}], "formation_energy_with_fermi_level_at_valence_band_top_eV": {"0": 0.21, "-1": 5.74}, "formation_energy_with_fermi_level_in_mid_gap_eV": 0.21, "growth_for_these_energies": {"favours_the_defect": "most", "chemical_potentials_from_elements_at_0_K_eV": {"Sm": -0.01, "La": -0.01}, "in_equilibrium_with": ["solid SmOF from the Materials Project"]}, "unpaired_electrons_outside_4f_shells": {"0": 0, "-1": 1}, "capture_of_a_carrier": {"charge_before": -1, "captures": "hole", "zero_phonon_line_eV": 5.53, "relaxation_energy_eV": 0.88, "mean_phonon_energy_meV": 47, "huang_rhys_factor": 18.8, "classical_barrier_to_nonradiative_capture_eV": 6.12, "emission_peak_if_radiative_eV": 4.65, "emission_width_at_300_K_eV": 0.57}}, "structure": {"origin_choice": 2, "cell": {"a": 4.076, "c": 5.827}, "sites": [["La", "2c", 0.25, 0.25, 0.2156], ["O", "2a", 0.75, 0.25, 0], ["F", "2b", 0.75, 0.25, 0.5]], "relaxed_in": "r²SCAN", "starting_structure": "a calculated one from the Materials Project"}, "ground_state": {"method": "r²SCAN", "program": "our DFT code", "energy_above_hull_meV_per_atom": 0, "magnetic_order": "none"}, "notes_on_the_results": {"notes": ["Aligned by the mean electrostatic potential, HSE06's valence-band top lies 0.66 eV below r²SCAN's, and its conduction-band bottom 0.63 eV above r²SCAN's, whose gap is 5.08 eV with the supercell's settings. Unless it is said below, a deep level stays put while those edges move, so its depth changes by that edge's shift.", "At a charge of 0, it has 4 O at 2.34 Å and 4 F at 2.57 to 2.60 Å, where La had 4 O at 2.39 Å and 4 F at 2.63 Å. At a charge of −1, with one unpaired electron and 70% of the atoms' spin on six La, it has 4 O at 2.29 to 2.35 Å and 4 F at 2.48 to 2.59 Å, where La had 4 O at 2.39 Å and 4 F at 2.63 Å. At a charge of +1 the defect has the localised hole. It is shared by two O, which close from 2.84 to 2.49 Å and hold 40% of its orbital each.", "At a charge of −1 the defect can capture a hole from the valence-band top, which frees 5.53 eV. The atoms then move, by 2.1 amu^½ Å in mass-weighted distance, and give 0.88 eV to phonons, so the emission peaks at 4.65 eV. Of that relaxation, 0.30 eV is the correction for the cell's size, mostly for the ions' polarisation beyond it. The motion and its forces are only those within the cell. By the forces that set off that motion, the phonons' mean energy is 47 meV, and so the Huang–Rhys factor is 19. That makes the band 0.48 eV wide at half its height in the cold, and 0.57 eV at 300 K. The two states' parabolas cross 6.1 eV up, which is the classical barrier to capture without light. Any error in HSE06's gap passes into these energies. Stiff modes rule the phonons' mean energy, so the Huang–Rhys factor is a lower bound. This isn't the light of a transition within Sm's own d or f shells, which wasn't calculated. The hole is taken from its band's edge, though by this method it first traps itself in this crystal, by 0.68 eV, which would lower the zero-phonon line by as much. In our tests in GaN, this method's emission peaks were 0.15 to 0.9 eV too low.", "The 4f electrons of Sm are held in the core, so any band edge, level or trapping that they would bring is left out. Much of the conduction-band bottom lies on La, whose 4f levels r²SCAN misplaces, so the defect's levels are less sure than usual.", "A hole traps itself beside it by 0.82 eV, and in the perfect crystal by 0.68 eV, so the defect hardly binds it, and the energy and levels at a charge of +1 aren't counted.", "These numbers aren't settled, and are only for information. With the Fermi level at the valence-band top, the formation energy came out at −0.61 eV at a charge of +1 and 12.99 eV at −2. A localised carrier's energy is from an orbital of the distorted cell without it, and moves with its band edge from r²SCAN to HSE06. Counted from the valence-band top, the runs put the level (+1/0) at 0.82 eV.", "F₂ and O₂ are taken as no richer than at 1000 K and 1 bar, and all else is at 0 K. With the Fermi level less than 0.62 eV below the conduction-band bottom its energy is below zero, so it would form until it had pushed the Fermi level back."]}, "run_times": {"this_property": ["Our DFT code, r²SCAN single point (6 atoms, 96 k-points): 8 s on 4 vCPUs (Intel Xeon).", "Our DFT code, HSE06 single point with band energies (6 atoms, 64 k-points, bands at 4 k-points): 23 s on 16 vCPUs (AMD EPYC).", "Our DFT code, r²SCAN single point with band energies (6 atoms, 245 k-points, bands at 4 k-points): 9 s on 4 vCPUs (Intel Xeon).", "Our DFT code, r²SCAN DFPT Γ-point phonons, permittivity and Born charges with their ground state (6 atoms, 96 k-points, further k-points of its own for the field's response): 34 s on 4 vCPUs (Intel Xeon).", "pydefect, finite-size charge corrections, 19 runs: 2 to 3 s each on 4 vCPUs (AMD EPYC), summing to 52 s.", "Its runs, timed or not, include those on the perfect crystal, and any on an element, but not those behind its hull of competing phases."]}}